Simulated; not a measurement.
{"formula": "SrFeP", "space_group": "P4/nmm", "property": "magnetic ground state among collinear orders", "method": {"name": "r²SCAN+rVV10", "program": "dft", "known_error": "On metals of V to Ni other than oxides and halides in our tests, it told rightly whether a magnet has a net moment or is an antiferromagnet in 82 of 96, made strong magnets' net moments 14% too large on average, and gave moments to 13 of 22 that have no magnetic order. Its competing phases and elements may have used any of our builds. Put on one zero, their energies agreed within 0.13 meV per atom in nine of ten, but about one magnetic run in fifty ended in another state."}, "notes": ["The moments are spins alone, and a site's is that within a sphere whose radius is about 0.4 of its atom's shortest bond.", "r²SCAN puts the magnetic metals Cr, Fe and Co too low in energy beside many of their compounds, so one that has been made can seem unstable, most of all where that element is among its competing phases.", "Plain r²SCAN's moments in the antiferromagnetic metals that we tested were about right where the measured ones are large, but 1 to 2 μB too high where those are about 2 μB or less. Plain r²SCAN also gives moments, small or large, to many metals that have no magnetic order.", "In square sheets of Fe in tetrahedra, r²SCAN gives moments that are too large, and often a gap. Real crystals with such sheets are mostly metals, with smaller moments or, as in FeSe and LiFeAs, no magnetic order."], "caution": "Some of these results are doubtful; see the notes after them.", "values": {"magnetic_order": "antiferromagnetic", "kind_of_order_is_decided_in_this_method": true, "net_moment_μB_per_formula_unit": 0.0, "site_moments_μB": {"Fe": [2.36, -2.36]}, "list_of_orders": [{"order": "the ground state's order (spins opposed in half of the Fe–Fe pairs at 2.72 Å, all at 3.85 Å and none at 9.18 Å)", "energy_meV_per_magnetic_atom": -204}, {"order": "spins opposed in half of the Fe–Fe pairs at 2.72 Å, all at 3.85 Å and half at 9.18 Å", "energy_meV_per_magnetic_atom": -198}, {"order": "spins opposed in half of the Fe–Fe pairs at 2.72 Å, all at 3.85 Å and all at 9.18 Å", "energy_meV_per_magnetic_atom": -196}, {"order": "spins opposed in all of the Fe–Fe pairs at 2.72 Å, none at 3.85 Å and none at 9.18 Å", "energy_meV_per_magnetic_atom": -88}, {"order": "parallel spins", "energy_meV_per_magnetic_atom": 0}]}, "structure": {"origin_choice": 2, "cell": {"a": 3.847, "c": 9.162}, "sites": [["Sr", "2c", 0.25, 0.25, 0.2996], ["Fe", "2a", 0.75, 0.25, 0], ["P", "2c", 0.25, 0.25, 0.8617]], "relaxed_in": "r²SCAN+rVV10", "starting_structure": "a calculated one from the Alexandria database"}, "ground_state": {"method": "r²SCAN+rVV10", "program": "dft", "energy_above_hull_meV_per_atom": 136}, "notes_on_the_results": {"notes": ["By their coarse meshes of k-points, the list's energies can be several meV off.", "Spins are opposed in half of the Fe–Fe pairs at 2.72 Å and in all at 3.85 Å. The spins form alternating (110) layers, 2.7 Å apart.", "This is the lowest state found from 24 collinear starts. The list's distances and energies, per Fe, are from rougher runs with fewer k-points, on one structure close to the final one. With the two compared states relaxed and with the full k-points, this state lies 130 meV per Fe below parallel spins. The list leaves out further states, from −82 up.", "In its magnetic order, a distortion strains the crystal by up to 1.2%, which is averaged out in the structure that is given."]}}